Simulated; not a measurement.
{"formula": "MnCoAs2", "space_group": "Pnnm", "property": "orbital make-up of the electronic states", "method": {"name": "r²SCAN, with Löwdin's projections of the states", "program": "our DFT code", "known_error": "In our tests on 61 crystals, our DFT code and VASP agreed within 0.05 eV on a centre and 1 point on a share nine times in ten, but another choice of orbitals often changes a share by 10 to 60% of itself, and typically moves a centre by 0.1 eV, or by 0.3 for an early metal's d and 0.7 for a metal's p."}, "notes": ["Our DFT code projects the states on free atoms' orbitals, made orthogonal by Löwdin's method, and our own script averages over energy, so counts and shares are approximate.", "A shell's centre is the mean energy of the middle 80% of its filled states, over all its element's atoms, and its marks are the means around their 10% and 90% points. Its count includes its share of the bonds, so a formally empty shell has one too.", "Energies are from the Fermi level, and states are counted down to −12 eV, or −17 for As 4s and As 4p. A shell may have gaps between its marks, so its centre is a mean and needn't be a level. Weight in a distant band can pull a mark far out, and the centre too.", "Densities of states are of both spins, and are converged to about 5%, except beside narrow peaks and in dips. Those at the Fermi level are averaged over about 0.1 eV, so beside a steep edge they take in its tail.", "The rest of the states lies in shells that aren't named, such as most elements' outer s, or in no orbital, as between the atoms. Most metals' empty p shells aren't projected on, so their neighbours' counts and shares take in part of that weight.", "The remaining notes are on the crystal's structure and ground state.", "The crystal's relaxation began in space group Pmn2_1 with 8 atoms in the primitive cell, and ended within 0.03 Å of the higher symmetry of space group Pnnm.", "r²SCAN puts the magnetic metals Cr, Fe and Co too low in energy beside many of their compounds, so one that has been made can seem unstable, most of all where that element is among its competing phases.", "r²SCAN can give a metal moments that are too large, or that the real one lacks, and can choose the wrong order."], "structure": {"cell": {"a": 5.23, "b": 6.378, "c": 3.723}, "sites": [["Mn", "2a", 0, 0, 0], ["Co", "2d", 0, 0.5, 0.5], ["As", "4g", 0.2348, 0.3387, 0]], "relaxed_in": "r²SCAN", "starting_structure": "a calculated one from the Open Quantum Materials Database"}, "values": {"filled_shells": {"Mn 3d": {"electrons_per_atom": 5.6, "centre_eV": -3.33, "lower_mark_eV": -5.1, "upper_mark_eV": -1.3}, "Co 3d": {"electrons_per_atom": 7.9, "centre_eV": -2.03, "lower_mark_eV": -4.1, "upper_mark_eV": -0.7}, "As 4s": {"electrons_per_atom": 1.7, "centre_eV": -11.55, "lower_mark_eV": -12.9, "upper_mark_eV": -7.1}, "As 4p": {"electrons_per_atom": 3.8, "centre_eV": -3.87, "lower_mark_eV": -6.2, "upper_mark_eV": -1.2}}, "states_at_the_fermi_level_per_eV_per_atom": 0.35, "mean_states_per_eV_per_atom_in_ranges_from_the_fermi_level": {"−1.5 to 0 eV": 0.76, "−0.3 to 0 eV": 0.39, "0 to 0.3 eV": 0.34, "0 to 1.5 eV": 0.64}, "shares_at_the_fermi_level_percent": {"As 4p": 42, "Co 3d": 28, "Mn 3d": 19, "As 4s": 6, "the rest": 5}, "states_at_the_fermi_level_per_eV_per_atom_of_its_element": {"Mn 3d": 0.26, "Co 3d": 0.39, "As 4s": 0.044, "As 4p": 0.29}}, "ground_state": {"method": "r²SCAN", "program": "our DFT code", "energy_above_hull_meV_per_atom": 60, "magnetic_order": "ferromagnetic"}, "notes_on_the_results": {"notes": ["Within 1.5 eV of the Fermi level the density of states, per eV and atom and averaged over about 0.1 eV, is highest (1.09) at −1.00 eV. Within 1.5 eV of the Fermi level it is lowest (0.25) at +0.45 eV."]}, "run_times": {"this_property": ["Our DFT code, r²SCAN single point with density of states (8 atoms, 420 k-points, 2,574-point k-mesh for the density of states, spin-polarised): 69 s on 16 vCPUs (Intel Xeon)."]}}